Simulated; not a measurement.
{"material": "amorphous C₄₈N₂₃Si₂₁H₈ at 2.796 g/cm³", "family": "covalent amorphous films", "design": {"base": "C", "second": "H", "second_percent": 8, "third": "Si", "third_percent": 21, "fourth": "N", "fourth_percent": 23, "packing": 92}, "nominal_atomic_percent": {"C": 48.0, "H": 8.0, "N": 23.0, "Si": 21.0}, "method": "One cell of this glass, which learned potentials quenched from the melt and DFT then relaxed. One cell's values scatter about the glass's. Springs hindered gas molecules from forming while it was hot, and where there is Si they also hinder any O from bonding to C or H. The density is an input. So fast a quench leaves far more dangling bonds than a real film has, and the composition may really crystallise or unmix. VASP then calculated the cells in r²SCAN+rVV10 at one k-point, without spin. A cell counts as relaxed if no force is over 0.15 eV/Å. A learned potential proposes how the ions follow a strain or a field, and directions in which it slides are pinned. That can leave one cell's modulus a fifth too high. The moduli are Voigt's averages, an upper bound. Neighbours are counted within 0.4 Å of the sum of their covalent radii but not across four-membered rings, and their means are over the atoms other than hydrogen. The mean bond length averages each kind of bond's median, and leaves out bonds to hydrogen. The formation energy is from the elements' crystals and molecules, whose runs had their own cutoff and k-meshes, with no correction. The electrons' responses are plain r²SCAN's. The spectrum is of independent electrons on a finer mesh, with the empty bands raised by HSE06's shift. The index is at 633 nm, from ε∞ in a finite field, with that spectrum's dispersion. A defect's absorption can pull a cell's index below √ε∞.", "check_against_measurements": {"summary": "Against measurements on deposited films, at their measured densities, this method's mean error, and its root-mean-square error in a change, were: Young's modulus 15% high and 31% (9 cases, and 4 with no value); index 31% high and 76% (10 cases, and 7 with no value); dielectric constant κ 4% low and 23% (13 cases, and 1 with no value). Over amorphous materials of all sorts, they were 1% high and 2% for 50 bond lengths, and 1% high and 13% for 53 coordination numbers. The index did no better than predicting no change. No formation energy or thermal conductivity was compared.", "properties": {"Young's modulus": {"bar": "missed, with an error in a change of 31%, against a bar of 22% and 143% for predicting no change", "least_change_taken_as_resolved": "37%"}, "dielectric constant κ": {"bar": "missed, with an error in a change of 23%, against a bar of 15% and 40% for predicting no change", "least_change_taken_as_resolved": "27%"}, "mean bond length": {"bar": "missed, with an error in a change of 2.7% among films, against a bar of 2% and 22% for predicting no change", "least_change_taken_as_resolved": "4%"}, "mean coordination number": {"bar": "missed, with an error in a change of 13% (15% among films), against a bar of 10% and 69% for predicting no change", "least_change_taken_as_resolved": "17%"}}, "failed": {"refractive index": "an error in a change of 76%, against a bar of 3.5% and 18% for predicting no change"}}, "caution": "Some of these results are doubtful; see the notes after them.", "atoms_in_the_cell": {"C": 50, "H": 8, "N": 24, "Si": 22}, "density_g_per_cm3": 2.796, "youngs_modulus_gpa": 276.595, "mean_coordination": 3.271, "mean_bond_length_angstrom": 1.615, "formation_energy_ev_per_atom": -0.14, "pressure_gpa": 8.809, "bulk_modulus_gpa": 195.406, "shear_modulus_gpa": 109.405, "failures": [], "structure_from_the_learned_potential": {"cubic_cell_side_angstrom": 9.754, "positions_angstrom": {"C": [[8.605, 4.592, 7.748], [4.385, 4.752, 4.858], [5.237, 4.497, 0.698], [6.805, 2.492, 7.667], [3.352, 8.117, 4.639], [6.894, 0.817, 0.15], [1.924, 9.72, 7.649], [7.323, 2.93, 8.897], [6.108, 1.283, 7.589], [7.764, 5.147, 5.461], [4.898, 5.1, 3.635], [5.672, 5.815, 7.873], [5.796, 4.205, 3.082], [6.683, 7.25, 4.788], [8.552, 4.932, 3.092], [7.811, 4.534, 4.134], [2.403, 8.262, 1.267], [5.169, 7.39, 0.872], [7.047, 2.207, 2.93], [2.611, 1.001, 5.137], [6.407, 2.83, 5.288], [5.838, 1.248, 3.084], [7.06, 6.329, 5.736], [6.143, 8.759, 8.638], [4.882, 7.469, 2.352], [6.761, 3.4, 3.944], [7.916, 4.278, 6.579], [5.145, 1.094, 6.514], [6.798, 2.816, 1.581], [5.639, 0.094, 2.278], [4.533, 6.47, 3.311], [5.388, 1.917, 5.32], [4.855, 1.505, 4.061], [8.425, 3.804, 8.911], [7.087, 3.162, 6.479], [2.702, 0.001, 6.28], [3.828, 6.866, 4.473], [5.948, 8.488, 0.293], [4.803, 8.813, 2.824], [6.032, 3.957, 1.774], [2.504, 8.339, 5.79], [6.385, 0.394, 8.592], [6.659, 8.069, 7.426], [4.126, 0.214, 6.84], [6.245, 9.617, 1.045], [3.659, 0.728, 4.23], [3.619, 5.798, 5.466], [6.978, 2.232, 0.349], [3.922, 9.133, 3.878], [6.519, 6.688, 7.085]], "H": [[4.202, 3.211, 7.857], [7.978, 5.195, 0.196], [8.227, 4.53, 2.148], [5.962, 4.78, 7.651], [1.499, 8.723, 7.778], [7.007, 7.145, 3.763], [4.428, 3.767, 5.257], [2.873, 7.692, 6.597]], "N": [[9.399, 7.357, 2.074], [9.516, 1.775, 4.491], [2.775, 2.51, 2.231], [0.003, 8.9, 4.438], [3.817, 1.298, 9.557], [0.026, 1.445, 9.345], [1.74, 8.815, 2.051], [0.084, 2.95, 1.945], [7.233, 0.143, 4.856], [3.551, 3.846, 7.413], [8.888, 8.587, 9.324], [1.553, 5.241, 1.939], [1.565, 3.727, 9.386], [3.034, 6.213, 8.995], [9.014, 0.294, 6.927], [9.033, 0.34, 2.036], [4.166, 3.968, 0.315], [0.414, 6.23, 9.366], [9.57, 7.376, 6.851], [1.01, 2.469, 6.872], [7.583, 6.133, 0.361], [1.592, 3.757, 4.361], [0.915, 6.382, 4.442], [1.409, 5.138, 6.911]], "Si": [[8.568, 8.542, 7.612], [3.566, 7.705, 9.679], [8.748, 0.335, 0.352], [8.962, 7.107, 0.437], [8.905, 1.854, 2.892], [0.263, 5.992, 2.907], [0.058, 3.044, 0.218], [0.101, 5.914, 7.694], [0.741, 7.76, 5.421], [1.828, 5.196, 5.238], [3.813, 5.558, 7.479], [3.525, 0.013, 8.584], [0.542, 1.087, 7.752], [1.774, 5.393, 0.208], [1.618, 3.594, 2.612], [8.797, 0.39, 5.222], [1.896, 3.655, 7.673], [6.357, 8.786, 5.625], [0.077, 8.827, 2.767], [3.37, 2.511, 0.735], [5.953, 6.009, 9.727], [1.291, 2.273, 5.163]]}}, "structure_relaxed_by_dft": {"cubic_cell_side_angstrom": 9.754, "positions_angstrom": {"C": [[8.565, 4.646, 7.774], [4.36, 4.762, 4.85], [5.262, 4.464, 0.688], [6.838, 2.515, 7.68], [3.279, 8.107, 4.566], [6.898, 0.825, 0.175], [2.036, 9.738, 7.622], [7.317, 2.948, 8.921], [6.1, 1.328, 7.598], [7.758, 5.217, 5.472], [4.861, 5.098, 3.622], [5.66, 5.816, 7.894], [5.771, 4.181, 3.098], [6.607, 7.366, 4.876], [8.536, 4.945, 3.094], [7.802, 4.576, 4.152], [2.436, 8.296, 1.256], [5.171, 7.39, 0.877], [7.066, 2.221, 2.977], [2.66, 1.015, 5.167], [6.402, 2.87, 5.317], [5.873, 1.251, 3.129], [7.055, 6.411, 5.765], [6.142, 8.781, 8.683], [4.88, 7.47, 2.347], [6.756, 3.429, 3.964], [7.898, 4.35, 6.582], [5.148, 1.18, 6.563], [6.795, 2.806, 1.615], [5.686, 0.107, 2.328], [4.524, 6.467, 3.294], [5.342, 1.979, 5.379], [4.857, 1.522, 4.093], [8.404, 3.846, 8.923], [7.113, 3.181, 6.472], [2.766, 9.694, 6.239], [3.795, 6.872, 4.446], [5.951, 8.5, 0.331], [4.817, 8.817, 2.832], [6.028, 3.948, 1.794], [2.446, 8.33, 5.734], [6.392, 0.412, 8.62], [6.674, 8.065, 7.492], [4.353, 9.69, 6.665], [6.268, 9.622, 1.078], [3.678, 0.739, 4.214], [3.598, 5.811, 5.455], [6.999, 2.238, 0.379], [3.902, 9.132, 3.848], [6.492, 6.707, 7.109]], "H": [[4.177, 3.204, 7.815], [7.991, 5.206, 0.234], [8.219, 4.494, 2.168], [5.929, 4.77, 7.686], [1.607, 8.741, 7.792], [6.858, 7.297, 3.825], [4.427, 3.791, 5.285], [2.793, 7.64, 6.52]], "N": [[9.421, 7.359, 2.055], [9.511, 1.738, 4.493], [2.785, 2.454, 2.174], [9.672, 8.878, 4.408], [3.925, 1.155, 9.533], [0.04, 1.447, 9.318], [1.744, 8.826, 2.033], [0.103, 2.951, 1.924], [7.134, 0.081, 5.027], [3.529, 3.842, 7.364], [8.886, 8.594, 9.306], [1.559, 5.228, 1.926], [1.512, 3.766, 9.331], [3.043, 6.169, 8.998], [9.065, 0.269, 6.915], [9.032, 0.356, 2.011], [4.253, 3.833, 0.249], [0.431, 6.272, 9.351], [9.543, 7.373, 6.833], [0.993, 2.468, 6.856], [7.59, 6.148, 0.379], [1.601, 3.734, 4.33], [0.895, 6.369, 4.43], [1.395, 5.144, 6.884]], "Si": [[8.544, 8.544, 7.593], [3.58, 7.666, 9.651], [8.755, 0.344, 0.324], [8.969, 7.126, 0.424], [8.925, 1.868, 2.887], [0.265, 5.981, 2.892], [0.055, 3.052, 0.193], [0.106, 5.926, 7.684], [0.687, 7.76, 5.394], [1.818, 5.181, 5.213], [3.807, 5.548, 7.466], [3.663, 9.678, 8.482], [0.594, 1.069, 7.737], [1.755, 5.379, 0.194], [1.65, 3.559, 2.575], [8.724, 0.369, 5.227], [1.87, 3.661, 7.65], [6.035, 8.849, 5.762], [0.051, 8.835, 2.747], [3.574, 2.354, 0.778], [5.956, 5.99, 9.74], [1.302, 2.245, 5.154]]}}, "notes_on_the_results": {"known_limit": "A later test found that the cells of amorphous C₄₈N₂₃Si₂₁H₈ at 2.796 g/cm³ (a packing of 92) have partly unmixed. On average, C is 68% of the atoms in a cell's richer half and 24% in the other, where a random mix would give about 56% and 40%. The means over the cells may therefore depend on their size, and needn't be a uniform film's. "}, "run_times": ["melt and quenches on learned NEPs in LAMMPS, and an anneal on PET-MAD-S 1.6, 6 runs (104 to 109 atoms): 3,231 to 4,633 s each on 4 vCPUs (AMD EPYC, Intel Xeon).", "r²SCAN+rVV10 relaxation in VASP, 5 runs (104 to 109 atoms): 252 to 486 s each on 16 vCPUs (AMD EPYC).", "r²SCAN response to a field in VASP, 3 runs (104 to 109 atoms): 1,887 to 2,134 s each on 16 vCPUs (AMD EPYC).", "r²SCAN+rVV10 force constants in VASP, 3 runs (104 to 109 atoms): 341 to 446 s each on 16 vCPUs (AMD EPYC).", "r²SCAN+rVV10 elastic constants in VASP, 5 runs (104 to 109 atoms): 425 to 917 s each on 16 vCPUs (AMD EPYC, Intel Xeon).", "HSE06 levels in VASP, 3 runs (104 to 109 atoms): 82 to 109 s each on 16 vCPUs (AMD EPYC, Intel Xeon).", "r²SCAN optical spectrum in VASP, 3 runs (104 to 109 atoms): 266 to 399 s each on 16 vCPUs (AMD EPYC)."]}